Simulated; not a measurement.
{"formula": "YMgPd4In2", "space_group": "R-3m", "property": "Bader charges", "method": {"name": "r²SCAN, with Bader's analysis of the density", "program": "our DFT code", "known_error": "In our tests on over 100 crystals, our DFT code's and VASP's mean charges of an element differed by 0.01 e in the median, and by about 0.3 e at most, in perchlorates, where our DFT code's match a calculation with all the electrons."}, "notes": ["Sites are numbered by element in the order of the structure's list, and are given only where an element's atoms differ by 0.05 e or more.", "A Bader charge is not an oxidation state: in a salt it's usually smaller, and in an alloy it also counts how the atoms share the space.", "Our own script averages the atoms' charges, and gives any maximum of the density on a bond between two like atoms of a non-metal or metalloid to those atoms.", "Electrons between the atoms, as in an electride, count as an atom's unless the density has a maximum there."], "values": {"mean_charges_e": {"Y": 1.72, "Mg": 1.61, "Pd": -0.99, "In": 0.32}, "charges_of_unlike_sites_e": {"Pd1": -0.97, "Pd2": -1.02}, "mean_basin_volumes_Å3": {"Y": 13.9, "Mg": 5.7, "Pd": 21.8, "In": 18.4}}, "structure": {"cell": {"a": 4.665, "c": 22.88}, "sites": [["Y", "3a", 0, 0, 0], ["Mg", "3b", 0, 0, 0.5], ["Pd", "6c", 0, 0, 0.1266], ["Pd", "6c", 0, 0, 0.3818], ["In", "6c", 0, 0, 0.2478]], "relaxed_in": "r²SCAN", "starting_structure": "a calculated one from the Alexandria database"}, "ground_state": {"method": "r²SCAN", "program": "our DFT code", "energy_above_hull_meV_per_atom": 18, "magnetic_order": "none"}, "run_times": {"this_property": ["Our DFT code, r²SCAN single point with Bader charges (8 atoms, 784 k-points): 24 s on 4 vCPUs (AMD EPYC)."]}}